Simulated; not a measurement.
{"formula": "SrCa2Si6", "space_group": "C2/m", "property": "electric field gradients and quadrupole couplings", "method": {"name": "r²SCAN", "program": "dft", "known_error": "In our tests on 74 crystals, 83 quadrupole couplings of various elements lay typically 10% from the measured ones, and within 25% four times in five, though small ones can be far off."}, "notes": ["The gradients are for atoms at rest. Vzz is the tensor's principal value of largest size. A coupling is the size of eQVzz/h, for the isotope's tabulated quadrupole moment Q (Stone, IAEA, INDC(NDS)-0833, 2021). A site's number counts its element's sites in the structure's order."], "caution": "Some of these results are doubtful; see the notes after them.", "values": {"sites": {"Sr": {"Vzz_1e21_V_per_m2": 1.98, "asymmetry": 0.48, "isotope": "87Sr", "quadrupole_coupling_size_MHz": 14.6, "highest_NQR_line_MHz": 2.39}, "Ca": {"Vzz_1e21_V_per_m2": 1.15, "asymmetry": 0.23, "Vzz_axis": "at 46° to its shortest bond (to Si)", "isotope": "43Ca", "quadrupole_coupling_size_MHz": 1.14, "highest_NQR_line_MHz": 0.243}, "Si1": {"Vzz_1e21_V_per_m2": -2.09, "asymmetry": 0.09}, "Si2": {"Vzz_1e21_V_per_m2": -2.42, "asymmetry": 0.15}, "Si3": {"Vzz_1e21_V_per_m2": -2.31, "asymmetry": 0.23}}}, "structure": {"cell": {"a": 12.103, "b": 3.92, "c": 8.4, "beta": 92.46}, "sites": [["Sr", "2a", 0, 0, 0], ["Ca", "4i", 0.3295, 0, 0.6673], ["Si", "4i", 0.0855, 0, 0.5769], ["Si", "4i", 0.2539, 0, 0.084], ["Si", "4i", 0.4171, 0, 0.2586]], "relaxed_in": "r²SCAN", "starting_structure": "a calculated one from the Materials Project"}, "ground_state": {"method": "r²SCAN", "program": "dft", "energy_above_hull_meV_per_atom": 18, "magnetic_order": "none"}, "notes_on_the_results": {"notes": ["At Sr, Si1, Si2 and Si3, a coarser mesh of k-points may change the gradient by up to a quarter, or by 0.04 × 10²¹ V/m² where it is small."]}, "run_times": {"this_property": ["r²SCAN single point with electric field gradients, 2 runs (9 atoms): 8 s (960 k-points) and 13 s (2,058 k-points) on 16 vCPUs (AMD EPYC)."]}}